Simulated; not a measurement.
{"formula": "CrGeON", "space_group": "P4/nmm", "property": "altermagnetism and spin splitting", "method": {"name": "r²SCAN+rVV10", "program": "dft", "known_error": "Its classing of a given order agreed with a second analysis for all 137 antiferromagnets in our tests, so it is as sure as the calculated order and structure."}, "notes": ["These values belong to the calculated collinear order, which may well not be the real one, and another order would have others.", "The remaining notes are on the crystal's structure and ground state.", "r²SCAN+rVV10 can give a metal moments that are too large, or that the real one lacks, and can choose the wrong order."], "caution": "The crystal's structure or ground state is in some doubt; see the notes after the results.", "values": {"is_altermagnet": false, "largest_spin_moment_within_a_sphere_μB": 1.94}, "structure": {"origin_choice": 2, "cell": {"a": 3.621, "c": 7.943}, "sites": [["Cr", "2a", 0.75, 0.25, 0], ["Ge", "2c", 0.25, 0.25, 0.373], ["O", "2b", 0.75, 0.25, 0.5], ["N", "2c", 0.25, 0.25, 0.9169]], "relaxed_in": "r²SCAN+rVV10", "starting_structure": "a calculated one from the Open Quantum Materials Database"}, "ground_state": {"method": "r²SCAN+rVV10", "program": "dft", "energy_above_hull_meV_per_atom": 576, "magnetic_order": "antiferromagnetic", "kind_of_order_is_decided_in_this_method": false}, "notes_on_the_results": {"notes": ["In the calculated order, spins are parallel out to 7.68 Å, and opposed in all of the Cr–Cr pairs at 7.94 Å and in none at 8.10 Å. The real crystal's pattern can be another.", "It isn't an altermagnet, since a translation takes one spin's atoms to the other's, which makes the two spins' bands the same at every k-point. None of the orders that were searched is one.", "The remaining notes are on the crystal's structure and ground state.", "The magnetic order is undecided, since the lowest states are too close to rank with confidence.", "The ground state's bands, in r²SCAN+rVV10, touch or overlap only slightly, and that functional can close a real gap."]}}